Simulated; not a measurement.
{"material": "P6₃/mmc C(0001) on P-3m1 Ti₂O(0001)", "family": "joints between two conductors", "design": {"substrate": "Ti2O", "film": "C P6_3/mmc", "fit": 1}, "method": "One abrupt interface between two stoichiometric slabs in vacuum, at 0 K, with the film strained to the substrate. Indices are on the axes of each space group's standard setting. Each crystal was relaxed beforehand in r²SCAN+rVV10 in VASP. The learned potential PET-MAD ranked its faces and endings, and with D3 chose the arrangement, and but for magnetic metals and some other magnets set the film's thinning and inner displacements and each slab's far face, which DFT holds as they are. r²SCAN+rVV10 in our DFT code (PAW, 480 eV, dipole correction) relaxed up to 6 Å on each side of the interface, and the same atoms of each slab alone, for up to three pairs of endings. The values are those of the pair with the highest work of separation less the cost of its two cuts, which is the potential's less what the bare slabs gain in DFT.", "check_against_measurements": {"summary": "The works were compared with published values for 30 pairs. The 6 pairs of solid elements, whose values rest on estimated surface energies, were 0.27 J/m² off (root mean square), but the 24 of a metal on a carbide, nitride or boride, mostly measured as liquid drops and then raised by 28% (the median by which the solid metals' calculated surface energies exceed their liquids' measured surface tensions), were 1.3 J/m² too high on average, and their differences hardly beat predicting none (1.15 against 1.26 J/m²). The work functions of 41 faces, nearly all of elements, were 0.31 eV off, and 0.11 eV too low on average. Works between other compounds, and the distance, are unchecked. About a fifth of the library was added after this comparison: most of its magnets, ordered alloys and semimetals, every crystal of over 24 atoms, and those with Pr, Nd or a noble gas.", "properties": {"work of separation": {"bar": "missed, with an error in a change of 1.18 J/m², against a bar of 0.45 and 1.44 for predicting no change", "least_change_taken_as_resolved": "1.45 J/m²"}, "contact potential": {"bar": "missed, with an error in a change of 0.41 eV, against a bar of 0.30 and 0.82 for predicting no change", "least_change_taken_as_resolved": "0.45 eV"}}}, "warnings": ["Nothing tests how far the two crystals would react in time, or whether this interface could be grown. Other faces, endings or oxygen contents can give very different values."], "caution": "Some of these results are doubtful; see the notes after them.", "substrate": {"formula": "Ti2O", "space_group": "P-3m1", "lattice_lengths_A": [2.948, 2.948, 4.814], "face": "(0001)", "cells_in_the_ending": 1, "outer_planes_before_relaxing": "Ti, Ti at 2.2 Å", "on_the_relaxed_bare_face": "each element's outermost atom lies at a depth of 0.0 Å for Ti and 3.5 Å for O", "bare_work_function_eV": 4.71}, "film": {"formula": "C", "space_group": "P6_3/mmc", "lattice_lengths_A": [2.456, 2.456, 6.64], "face": "(0001)", "cells_in_the_ending": 1, "outer_planes_before_relaxing": "C₂, C₂ at 3.3 Å", "note": "The lattice lengths are the unstrained crystal's, and the bare levels the strained film's.", "bare_work_function_eV": 4.31}, "fit": "13 cells of C(0001) on 9 of Ti₂O(0001), with [52-70] along [11-20], in 67.7 Å² and 185 atoms; the film is strained by −0.1% and −0.1% in the plane and +0.2% along its normal", "values": {"work_of_separation_J_per_m2": 2.18, "shortest_distance_across_A": 2.2, "contact_potential_eV": -0.4}, "standard_errors": {"contact_potential_eV": 0.08}, "definitions": {"work_of_separation_J_per_m2": "The energy to part the interface into two relaxed slabs, with the film still strained.", "shortest_distance_across_A": "The shortest distance between an atom of the substrate and one of the film.", "contact_potential_eV": "The film's work function less the substrate's, on the bare faces that join.", "standard_errors": "Rough allowances for tied endings, a field in a slab, charge in r²SCAN's bands or a semimetal's gap on the k-mesh. They aren't statistical, and leave out the method's own error."}, "search": ["the learned potential PET-MAD, with D3's dispersion, relaxed 32 placings of 2 pairs of endings, and has a work of separation of 1.86 J/m² for this one", "Ti₂O ends, before relaxing and in one cell of its face, in Ti, Ti at 2.2 Å", "C ends, before relaxing and in one cell of its face, in C₂, C₂ at 3.3 Å"], "other_endings": ["in the same DFT with Ti₂O ending in O, Ti at 1.3 Å, which ranks 1.75 J/m² behind: contact potential −1.00 eV and work of separation 0.39 J/m², with a bare work function of 5.31 eV for Ti₂O and C–O nearest across (its joined cell's furthest atom, of O, moved 0.34 Å)"], "bonding": "shortest distance across 2.20 Å (C–Ti, the film's atom first); contacts within 1.17 times their covalent radii and 0.7 Å of both atoms' shortest: C–Ti 56.1 per nm² at 2.20–2.62 Å", "structure": {"cell_A": [[8.844, 0.0, 0.0], [-4.422, 7.659, 0.0], [0.0, 0.0, 38.4]], "symbols": "O Ti Ti O Ti Ti O Ti Ti O Ti Ti O Ti Ti O Ti Ti O Ti Ti O Ti Ti O Ti Ti O Ti Ti O Ti Ti O Ti Ti O Ti Ti O Ti Ti O Ti Ti O Ti Ti O Ti Ti O Ti Ti O Ti Ti O Ti Ti O Ti Ti O Ti Ti O Ti Ti O Ti Ti O Ti Ti O Ti Ti O Ti Ti C C C C C C C C C C C C C C C C C C C C C C C C C C C C C C C C C C C C C C C C C C C C C C C C C C C C C C C C C C C C C C C C C C C C C C C C C C C C C C C C C C C C C C C C C C C C C C C C C C C C C C C C", "substrate_atoms": 81, "positions_from_the_learned_potential_A": [[-0.0, 0.0, 6.63], [-0.0, 1.7, 7.51], [1.47, 0.85, 9.86], [0.0, 0.0, 11.13], [-0.0, 1.7, 12.42], [1.47, 0.84, 14.65], [4.41, 7.65, 15.94], [0.02, 1.66, 17.23], [1.57, 0.79, 19.49], [-1.48, 2.56, 6.63], [-1.48, 4.26, 7.51], [0.0, 3.4, 9.86], [-1.47, 2.55, 11.13], [-1.47, 4.26, 12.42], [-0.0, 3.4, 14.65], [-1.46, 2.55, 15.94], [-1.44, 4.24, 17.24], [0.03, 3.28, 19.49], [-2.95, 5.11, 6.63], [-2.95, 6.81, 7.51], [-1.47, 5.96, 9.86], [-2.95, 5.11, 11.13], [-2.95, 6.81, 12.42], [-1.48, 5.95, 14.65], [-2.94, 5.1, 15.94], [-2.97, 6.77, 17.24], [-1.49, 5.94, 19.46], [2.95, 0.0, 6.63], [2.95, 1.7, 7.51], [4.42, 0.85, 9.86], [2.95, -0.0, 11.13], [2.95, 1.7, 12.42], [4.42, 0.85, 14.65], [-1.48, 7.65, 15.94], [2.95, 1.69, 17.21], [4.49, 0.92, 19.49], [1.47, 2.56, 6.63], [1.47, 4.26, 7.51], [2.95, 3.4, 9.86], [1.47, 2.55, 11.13], [1.47, 4.26, 12.42], [2.94, 3.4, 14.65], [1.47, 2.54, 15.93], [1.47, 4.24, 17.21], [2.94, 3.38, 19.43], [-0.0, 5.11, 6.63], [-0.0, 6.81, 7.51], [1.47, 5.96, 9.86], [-0.0, 5.11, 11.13], [-0.0, 6.81, 12.42], [1.47, 5.95, 14.65], [-0.0, 5.11, 15.94], [-0.01, 6.83, 17.24], [1.38, 5.87, 19.49], [5.89, 0.0, 6.63], [5.9, 1.7, 7.51], [7.37, 0.85, 9.86], [5.9, -0.0, 11.13], [5.9, 1.7, 12.42], [7.37, 0.85, 14.65], [5.89, 0.01, 15.94], [5.91, 1.73, 17.23], [7.37, 0.84, 19.45], [4.42, 2.56, 6.63], [4.42, 4.26, 7.51], [5.9, 3.4, 9.86], [4.42, 2.55, 11.13], [4.42, 4.26, 12.42], [5.89, 3.4, 14.65], [4.42, 2.55, 15.93], [4.42, 4.25, 17.21], [5.87, 3.5, 19.49], [2.95, 5.11, 6.63], [2.95, 6.81, 7.51], [4.42, 5.96, 9.86], [2.95, 5.11, 11.13], [2.95, 6.81, 12.42], [4.42, 5.95, 14.65], [2.94, 5.11, 15.93], [2.91, 6.8, 17.23], [4.3, 5.96, 19.49], [6.07, 1.2, 31.77], [1.99, 7.49, 31.77], [6.08, 1.22, 28.27], [5.06, 0.24, 28.27], [6.05, 1.22, 24.81], [1.97, 7.5, 24.81], [6.01, 1.22, 21.52], [4.98, 0.25, 21.65], [3.69, 0.61, 31.77], [-0.39, 6.9, 31.77], [3.7, 0.63, 28.27], [-1.74, 7.31, 28.27], [3.67, 0.63, 24.81], [-0.41, 6.91, 24.82], [3.64, 0.64, 21.58], [-1.82, 7.31, 21.5], [0.97, 6.51, 31.77], [1.31, 5.13, 31.77], [0.98, 6.53, 28.27], [-0.04, 5.54, 28.27], [0.95, 6.52, 24.82], [1.29, 5.14, 24.81], [0.91, 6.53, 21.65], [-0.12, 5.55, 21.5], [1.31, 0.02, 31.77], [-2.77, 6.31, 31.77], [1.32, 0.04, 28.27], [4.72, 6.72, 28.27], [1.29, 0.04, 24.82], [-2.79, 6.32, 24.82], [1.24, 0.06, 21.65], [4.65, 6.72, 21.65], [-1.41, 5.92, 31.77], [-1.07, 4.54, 31.77], [-1.4, 5.94, 28.27], [-2.42, 4.95, 28.27], [-1.43, 5.93, 24.82], [-1.09, 4.56, 24.82], [-1.47, 5.94, 21.64], [-2.49, 4.96, 21.51], [0.29, 4.15, 31.77], [0.63, 2.77, 31.77], [0.3, 4.17, 28.27], [-0.72, 3.19, 28.27], [0.27, 4.16, 24.81], [0.61, 2.79, 24.81], [0.22, 4.16, 21.58], [-0.79, 3.2, 21.66], [3.35, 7.1, 31.77], [3.69, 5.72, 31.77], [3.36, 7.11, 28.27], [2.34, 6.13, 28.27], [3.33, 7.11, 24.81], [3.67, 5.73, 24.81], [3.29, 7.13, 21.53], [2.26, 6.14, 21.59], [5.05, 5.33, 31.77], [5.39, 3.95, 31.77], [5.06, 5.35, 28.27], [4.04, 4.37, 28.27], [5.03, 5.34, 24.81], [5.37, 3.97, 24.81], [4.99, 5.37, 21.57], [3.98, 4.39, 21.34], [6.75, 3.56, 31.77], [7.09, 2.19, 31.77], [6.76, 3.58, 28.27], [5.74, 2.6, 28.27], [6.73, 3.57, 24.82], [7.07, 2.2, 24.81], [6.68, 3.58, 21.65], [5.68, 2.61, 21.59], [-0.39, 1.79, 31.77], [-0.05, 0.42, 31.77], [-0.38, 1.81, 28.27], [7.44, 0.83, 28.27], [-0.41, 1.81, 24.81], [-0.07, 0.43, 24.81], [-0.46, 1.82, 21.52], [7.37, 0.84, 21.65], [2.67, 4.74, 31.77], [3.01, 3.36, 31.77], [2.68, 4.76, 28.27], [1.66, 3.78, 28.27], [2.65, 4.75, 24.8], [2.99, 3.38, 24.79], [2.6, 4.78, 21.33], [1.57, 3.78, 21.34], [4.37, 2.97, 31.77], [4.71, 1.6, 31.77], [4.38, 2.99, 28.27], [3.36, 2.01, 28.27], [4.35, 2.98, 24.8], [4.69, 1.61, 24.81], [4.33, 3.0, 21.33], [3.3, 2.0, 21.34], [1.99, 2.38, 31.77], [2.33, 1.01, 31.77], [2.0, 2.4, 28.27], [0.98, 1.42, 28.27], [1.97, 2.39, 24.8], [2.31, 1.02, 24.81], [1.92, 2.39, 21.33], [0.91, 1.41, 21.59]], "relaxed_positions_A": [[-0.0, 0.0, 6.63], [-0.0, 1.7, 7.51], [1.47, 0.85, 9.86], [0.0, 0.0, 11.13], [0.0, 1.7, 12.42], [1.48, 0.85, 14.65], [4.42, 7.64, 15.94], [0.01, 1.69, 17.22], [1.53, 0.85, 19.47], [-1.48, 2.56, 6.63], [-1.48, 4.26, 7.51], [0.0, 3.4, 9.86], [-1.47, 2.55, 11.13], [-1.47, 4.26, 12.42], [0.0, 3.4, 14.65], [-1.47, 2.55, 15.94], [-1.45, 4.24, 17.24], [0.02, 3.32, 19.48], [-2.95, 5.11, 6.63], [-2.95, 6.81, 7.51], [-1.47, 5.96, 9.86], [-2.95, 5.11, 11.13], [-2.95, 6.81, 12.42], [-1.47, 5.95, 14.65], [-2.94, 5.1, 15.95], [-2.97, 6.79, 17.26], [-1.47, 5.95, 19.44], [2.95, 0.0, 6.63], [2.95, 1.7, 7.51], [4.42, 0.85, 9.86], [2.95, 0.0, 11.13], [2.95, 1.7, 12.42], [4.43, 0.85, 14.65], [-1.48, 7.65, 15.94], [2.95, 1.68, 17.23], [4.5, 0.92, 19.47], [1.47, 2.56, 6.63], [1.47, 4.26, 7.51], [2.95, 3.4, 9.86], [1.47, 2.55, 11.13], [1.47, 4.26, 12.42], [2.95, 3.4, 14.65], [1.49, 2.55, 15.94], [1.47, 4.26, 17.23], [2.95, 3.4, 19.41], [-0.0, 5.11, 6.63], [-0.0, 6.81, 7.51], [1.47, 5.96, 9.86], [0.0, 5.11, 11.13], [0.0, 6.81, 12.42], [1.48, 5.96, 14.65], [0.0, 5.11, 15.94], [-0.0, 6.83, 17.24], [1.4, 5.89, 19.47], [5.89, 0.0, 6.63], [5.9, 1.7, 7.51], [7.37, 0.85, 9.86], [5.9, 0.0, 11.13], [5.9, 1.7, 12.42], [7.37, 0.85, 14.65], [5.89, 0.0, 15.94], [5.91, 1.71, 17.23], [7.39, 0.87, 19.44], [4.42, 2.56, 6.63], [4.42, 4.26, 7.51], [5.9, 3.4, 9.86], [4.42, 2.55, 11.13], [4.42, 4.26, 12.42], [5.9, 3.4, 14.65], [4.42, 2.55, 15.94], [4.45, 4.25, 17.23], [5.9, 3.47, 19.48], [2.95, 5.11, 6.63], [2.95, 6.81, 7.51], [4.42, 5.96, 9.86], [2.95, 5.11, 11.13], [2.95, 6.81, 12.42], [4.43, 5.95, 14.65], [2.95, 5.1, 15.94], [2.93, 6.8, 17.25], [4.31, 5.96, 19.5], [5.91, 1.13, 31.7], [1.83, 7.41, 31.7], [5.92, 1.15, 28.2], [4.9, 0.16, 28.2], [6.08, 1.23, 24.87], [1.99, 7.51, 24.87], [6.03, 1.25, 21.54], [5.01, 0.26, 21.65], [3.53, 0.54, 31.7], [-0.56, 6.82, 31.7], [3.54, 0.56, 28.2], [-1.91, 7.24, 28.2], [3.7, 0.64, 24.87], [-0.39, 6.92, 24.88], [3.67, 0.65, 21.61], [-1.79, 7.33, 21.53], [0.8, 6.43, 31.7], [1.15, 5.06, 31.7], [0.82, 6.45, 28.2], [-0.2, 5.47, 28.2], [0.98, 6.53, 24.88], [1.32, 5.15, 24.87], [0.93, 6.54, 21.64], [-0.11, 5.56, 21.51], [1.15, -0.05, 31.7], [-2.94, 6.23, 31.7], [1.16, -0.03, 28.2], [4.56, 6.65, 28.2], [1.32, 0.05, 24.88], [-2.77, 6.33, 24.88], [1.27, 0.07, 21.67], [4.66, 6.74, 21.67], [-1.58, 5.84, 31.7], [-1.24, 4.47, 31.7], [-1.56, 5.86, 28.2], [-2.59, 4.88, 28.2], [-1.41, 5.94, 24.89], [-1.07, 4.57, 24.88], [-1.46, 5.96, 21.64], [-2.48, 4.98, 21.53], [0.12, 4.07, 31.7], [0.46, 2.7, 31.7], [0.14, 4.09, 28.2], [-0.88, 3.11, 28.2], [0.3, 4.17, 24.87], [0.63, 2.8, 24.87], [0.23, 4.17, 21.62], [-0.78, 3.21, 21.67], [3.19, 7.02, 31.7], [3.53, 5.64, 31.7], [3.2, 7.04, 28.2], [2.18, 6.06, 28.2], [3.36, 7.12, 24.87], [3.7, 5.75, 24.87], [3.3, 7.14, 21.55], [2.26, 6.15, 21.62], [4.89, 5.25, 31.7], [5.23, 3.88, 31.7], [4.9, 5.27, 28.2], [3.88, 4.29, 28.2], [5.06, 5.35, 24.87], [5.4, 3.98, 24.87], [4.99, 5.39, 21.62], [3.99, 4.41, 21.41], [6.59, 3.48, 31.7], [6.93, 2.11, 31.7], [6.6, 3.5, 28.2], [5.58, 2.52, 28.2], [6.76, 3.59, 24.88], [7.1, 2.21, 24.87], [6.7, 3.6, 21.67], [5.69, 2.64, 21.64], [-0.56, 1.72, 31.7], [-0.22, 0.34, 31.7], [-0.54, 1.74, 28.2], [7.28, 0.75, 28.2], [-0.38, 1.82, 24.87], [-0.04, 0.44, 24.88], [-0.44, 1.82, 21.54], [7.39, 0.85, 21.66], [2.51, 4.66, 31.7], [2.85, 3.29, 31.7], [2.52, 4.68, 28.2], [1.5, 3.7, 28.2], [2.68, 4.76, 24.86], [3.02, 3.39, 24.86], [2.61, 4.79, 21.4], [1.58, 3.79, 21.41], [4.21, 2.9, 31.7], [4.55, 1.52, 31.7], [4.22, 2.91, 28.2], [3.2, 1.93, 28.2], [4.38, 2.99, 24.86], [4.72, 1.62, 24.87], [4.35, 3.02, 21.41], [3.32, 2.01, 21.42], [1.83, 2.31, 31.7], [2.17, 0.93, 31.7], [1.84, 2.33, 28.2], [0.82, 1.34, 28.2], [2.0, 2.4, 24.86], [2.34, 1.03, 24.87], [1.94, 2.4, 21.41], [0.93, 1.42, 21.64]], "largest_force_eV_per_A": 0.113}, "notes_on_the_results": {"warnings": ["C has few states at its Fermi level, which its faces, strain or doping can therefore move, and it's calculated without spin–orbit coupling. On this k-mesh its slab shows a gap of 0.17 eV, within which that level is unsure, and the standard errors allow half of it."]}, "run_times": ["structure search with the learned potential PET-MAD and D3 (185 atoms): 817 s on 16 vCPUs (AMD EPYC).", "r²SCAN+rVV10 relaxation of a slab in our DFT code, 5 runs (81 to 185 atoms): 53 to 731 s each on 16 vCPUs (Intel Xeon).", "r²SCAN+rVV10 single point of a slab in our DFT code, 4 runs (81 to 185 atoms): 127 to 369 s each on 60 vCPUs (AMD EPYC, Intel Xeon).", "r²SCAN+rVV10 single point of a slab in our DFT code (104 atoms): 218 s on 16 vCPUs (Intel Xeon)."]}